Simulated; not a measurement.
{"formula": "Hg5Se4S", "space_group": "R3m", "property": "Seebeck coefficient against doping and temperature", "of": {"carriers": "holes"}, "method": {"name": "Boltzmann equation at a constant relaxation time, on r²SCAN's bands with spin–orbit coupling and without rVV10", "program": "The DFT code and BoltzTraP2 26.3.1", "known_error": "In our tests on six undoped semimetals at 300 K, it had the wrong sign in four, and missed the measured coefficients by 9 to 177 μV/K. In later tests with the DFT code on ScAs and WSi₂, whose bands overlap by over 1 eV, it had the right signs, and missed their small coefficients by up to 7 μV/K. In our tests on 18 doped crystals with gaps under 1 eV in r²SCAN, it missed 76 measured coefficients by 24 μV/K in the median, and nine in ten by under 100. Our checks add no k-points between the lines that a note describes, so a value can occasionally be off by several times what they show, above all where many bands cross near an edge, as in a supercell."}, "notes": ["Each mass is that of one parabolic band with as many holes and the same conductivity or Seebeck coefficient. Those are of the holes alone, and count the undoped crystal's own among them.", "The values without an axis are for grains of all orientations side by side.", "While one sign of carrier conducts, the coefficient depends on how the relaxation time changes with energy, and not on its length. The second set of values has scattering in proportion to the density of states, which in doped crystals missed measurements by more, nearly always falling short, and sometimes had the wrong sign. Among undoped semimetals it had the measured sign in CoSi, NbP, NbAs, TaAs and ScAs, but on r²SCAN's bands not in Fe₂VAl.", "Doping only moves the Fermi level in the static crystal's bands, which is crude at 10²¹ per cm³. Phonon drag and polarons are left out, and whether the crystal can be so doped or so heated isn't calculated."], "caution": "Some of these results are doubtful; see the notes after them.", "structure": {"cell": {"a": 4.307, "c": 52.844}, "sites": [["Hg", "3a", 0, 0, 0], ["Hg", "3a", 0, 0, 0.1977], ["Hg", "3a", 0, 0, 0.3956], ["Hg", "3a", 0, 0, 0.5987], ["Hg", "3a", 0, 0, 0.7966], ["Se", "3a", 0, 0, 0.1475], ["Se", "3a", 0, 0, 0.5485], ["Se", "3a", 0, 0, 0.7464], ["Se", "3a", 0, 0, 0.9495], ["S", "3a", 0, 0, 0.3473]], "relaxed_in": "r²SCAN+rVV10", "starting_structure": "a calculated one from the Alexandria database"}, "values": {"net_doping_per_cm3": [1e+18, 1e+19, 1e+20, 1e+21], "seebeck_coefficient_microvolt_per_K": {"300 K": [-55, 56, 105, 49], "600 K": [-63, -29, 153, 91], "900 K": [-56, -39, 123, 124]}, "seebeck_coefficient_with_scattering_by_density_of_states_microvolt_per_K": {"300 K": [-124, -142, 12, 28], "600 K": [-98, -112, -124, 44], "900 K": [-82, -90, -130, 31]}, "seebeck_coefficient_by_axis_microvolt_per_K": {"a": {"300 K": [-36, 76, 101, 46], "600 K": [-47, -9, 155, 88], "900 K": [-43, -24, 136, 122]}, "c": {"300 K": [-120, -38, 130, 57], "600 K": [-107, -91, 143, 101], "900 K": [-89, -80, 77, 132]}}, "conductivity_over_relaxation_time_1e18_per_ohm_m_s": {"300 K": [0.83, 0.78, 3.0, 25], "600 K": [2.3, 2.0, 3.2, 25], "900 K": [4.0, 3.8, 4.0, 25]}, "conductivity_over_relaxation_time_by_axis_1e18_per_ohm_m_s": {"a": {"300 K": [0.96, 0.97, 3.9, 30], "600 K": [2.5, 2.3, 4.0, 30], "900 K": [4.4, 4.2, 4.8, 30]}, "c": {"300 K": [0.57, 0.41, 1.2, 15], "600 K": [1.8, 1.5, 1.6, 15], "900 K": [3.4, 3.1, 2.5, 15]}}, "undoped_seebeck_coefficient_microvolt_per_K": {"300 K": -66, "600 K": -66, "900 K": -57}, "undoped_seebeck_coefficient_with_scattering_by_density_of_states_microvolt_per_K": {"300 K": -119, "600 K": -96, "900 K": -82}, "undoped_seebeck_coefficient_by_axis_microvolt_per_K": {"a": {"300 K": -48, "600 K": -50, "900 K": -45}, "c": {"300 K": -123, "600 K": -108, "900 K": -90}}, "undoped_conductivity_over_relaxation_time_1e18_per_ohm_m_s": {"300 K": 0.87, "600 K": 2.3, "900 K": 4.1}, "undoped_conductivity_over_relaxation_time_by_axis_1e18_per_ohm_m_s": {"a": {"300 K": 0.99, "600 K": 2.5, "900 K": 4.4}, "c": {"300 K": 0.62, "600 K": 1.9, "900 K": 3.4}}, "undoped_carriers_of_each_sign_per_cm3": {"300 K": 3.9e+18, "600 K": 1.2e+19, "900 K": 2.4e+19}, "fermi_level_below_the_valence_band_top_eV": {"300 K": [-0.02, 0.01, 0.09, 0.31], "600 K": [-0.07, -0.05, 0.06, 0.3], "900 K": [-0.12, -0.1, 0.01, 0.28]}, "conductivity_mass_in_electron_masses": {"300 K": [0.66, 0.7, 0.95, 1.1], "600 K": [0.92, 0.93, 1.0, 1.1], "900 K": [1.0, 1.0, 1.1, 1.1]}, "seebeck_mass_in_electron_masses": {"300 K": [0.67, 0.7, 0.85, 1.6], "600 K": [0.95, 0.96, 1.1, 1.6], "900 K": [1.2, 1.2, 1.3, 1.6]}, "highest_power_factor_over_relaxation_time_1e10_W_per_m_K2_s": {"300 K": 6.2, "600 K": 21, "900 K": 38}, "doping_at_that_power_factor_per_cm3": {"300 K": 7e+20, "600 K": 9e+20, "900 K": 1e+21}, "seebeck_coefficient_at_that_power_factor_microvolt_per_K": {"300 K": 61, "600 K": 94, "900 K": 124}, "with_a_coefficient_of_at_least_100_microvolt_per_K": {"highest_power_factor_over_relaxation_time_1e10_W_per_m_K2_s": {"300 K": 3.3, "600 K": 20}, "doping_at_that_power_factor_per_cm3": {"300 K": 1e+20, "600 K": 8e+20}, "seebeck_coefficient_at_that_power_factor_microvolt_per_K": {"300 K": 101, "600 K": 101}}, "overlap_of_these_bands_eV": 0.01}, "ground_state": {"method": "r²SCAN+rVV10", "program": "dft", "energy_above_hull_meV_per_atom": 32, "magnetic_order": "none"}, "notes_on_the_results": {"notes": ["The undoped crystal's own electrons and holes change the coefficient by 10 μV/K or more up to 10¹⁹ per cm³ at 300 K, up to 10²⁰ at 600 K and up to 10²⁰ at 900 K, and the second set's often at heavier doping and lower temperature too. Those values, of which some even have their sign reversed, hang on the overlap, and on giving electrons and holes the same relaxation time. r²SCAN can close a real gap.", "The bands have an overlap of 0.01 eV, against a gap or overlap of under 0.05 eV without spin–orbit coupling. A narrow gap or an overlap can change much with the method, and these results with it.", "The sums count the calculated bands' states within 1.2 eV of the band edges, with BoltzTraP2's limit on the Fermi function's argument (fd._FD_XMAX) set to 60. For the second set, our script finds the mean squared velocity at each energy in bins of 0.005 meV, on up to eight randomly shifted k-meshes.", "BoltzTraP2 interpolated the bands from 741 k-points that symmetry leaves distinct, and misses further points near the edges by about 1 meV. The crystal's lattice planes lie up to 17.6 Å apart, so each k-point near a band edge was put on a line of 16 across the zone, at right angles to those planes. As a check, the sums were repeated with lines of half as many, and with a Fourier series that is smoother from one line to the next, and on a coarser mesh of the interpolated bands, each time with other random shifts. That changes the given tables of Seebeck coefficients and conductivities by 4% or less, with a coefficient's size taken as at least 86 μV/K and at most 500.", "If the real crystal has a gap, even HSE06 may leave it too narrow or closed, since the structure was relaxed without one, which can move the bonds that set it.", "The undoped values hang on the overlap, and the coefficient above all on the assumption that electrons and holes have the same relaxation time.", "The highest power factor is sought among the dopings of 10¹⁷ to 10²¹ per cm³ that give the coefficient the carriers' own sign, and leave the Fermi level within 0.5 eV of the overlap. At 900 K it is still rising at one of those limits. At 300 and 600 K its coefficient is under 100 μV/K in size, so the carriers' own conduction of heat would leave a poor thermoelectric.", "The remaining notes are on the crystal's structure and ground state.", "The ground state's bands, in r²SCAN+rVV10, touch or overlap only slightly, and that functional can close a real gap."]}, "run_times": {"this_property": ["r²SCAN single point, 2 runs (10 atoms): 12 s (49 k-points) and 28 s (361 k-points) on 4 vCPUs (AMD EPYC).", "r²SCAN single point with band energies, 2 runs (10 atoms, 196 k-points): 23 s (bands at 88 k-points) and 33 s (bands at 280 k-points) on 16 vCPUs (AMD EPYC).", "r²SCAN single point with band energies, 2 runs (10 atoms, 196 k-points): 23 s (bands at 12 k-points) and 26 s (bands at 15 k-points) on 4 vCPUs (AMD EPYC).", "r²SCAN+SOC single point with band energies, 7 runs (10 atoms, 200 k-points): from 22 s (bands at 19 k-points) to 5.3 min (bands at 209 k-points) on 16 vCPUs, summing to 16 min.", "BoltzTraP2, band interpolation and Boltzmann transport, 4 runs (10 atoms, 28 bands): from 56 s (381 irreducible k-points) to 85 s (741 irreducible k-points) on 4 vCPUs (AMD EPYC), summing to 4.6 min.", "Together these used 4.9 vCPU-hours."]}}